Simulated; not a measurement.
{"formula": "GaZr3N2", "space_group": "P6_3/mmc", "property": "electron–phonon coupling and superconductivity", "method": {"name": "Harmonic phonons and their coupling to the electrons by linear response in r²SCAN, without spin–orbit coupling, and then the isotropic Eliashberg equations, with an assumed μ* of 0.13, the conventional value (arXiv:cond-mat/9604124), which we take at the phonons' root mean square energy", "program": "dft", "known_error": "In our tests on 39 superconductors it gave 0.3 to 5.5 times the measured transition temperature, and typically 1.3 times, on 20 its λ was typically 1.5 times the value inferred from experiment, and a few metals that hardly superconduct, or don't, got transitions of up to 12 K."}, "notes": ["The mesh of phonons stands for a supercell 13 Å wide. The electrons' smearing of 0.4 eV, with which the phonons were calculated, can hide a weak charge-density wave. For the sums over the Fermi surface, the phonons and their coupling were interpolated onto a much denser mesh.", "Our own script gets the gap at 0 K, which is Δ and not 2Δ, from the isotropic transition by Mitrović's fit, the coherence length from that gap, and the penetration depth from λ and the plasma energy, as means over directions for a crystal without defects."], "values": {"electron_phonon_coupling_lambda": 0.62, "lambda_by_the_element_that_moves": {"Ga": 0.13, "Zr": 0.34, "N": 0.14}, "three_lowest_branches_share_of_lambda_percent": 12, "most_strongly_coupled_share_of_the_zone_that_gives_half_of_lambda_percent": 44, "superconducting_temperature_K": 4.4, "superconducting_temperature_at_other_mu_star_K": {"0.10": 6.4, "0.16": 2.8}, "superconducting_temperature_anisotropic_K": 5.0, "superconducting_temperature_by_mcmillans_formula_K": 5.1, "superconducting_temperature_by_allen_and_dynes_formula_K": 5.2, "superconducting_gap_meV": 0.68, "gap_spread_percent": 38, "london_penetration_depth_nm": 83, "coherence_length_nm": 63, "sommerfeld_coefficient_with_phonon_enhancement_mJ_per_K2_per_mol_of_formula_units": 11, "states_of_both_spins_at_fermi_level_per_eV_per_atom": 0.48, "plasma_energy_eV": 3.0, "root_mean_square_fermi_speed_1e6_m_per_s": 0.33, "coupling_weighted_logarithmic_mean_phonon_energy_meV": 24, "coupling_weighted_root_mean_square_phonon_energy_meV": 34, "lambda_times_mean_square_phonon_energy_meV2": 700, "phonon_energy_below_which_half_of_lambda_lies_meV": 24, "highest_phonon_energy_meV": 64}, "structure": {"cell": {"a": 3.24, "c": 19.42}, "sites": [["Ga", "2b", 0, 0, 0.25], ["Zr", "2a", 0, 0, 0], ["Zr", "4f", "1/3", "2/3", 0.1355], ["N", "4f", "1/3", "2/3", 0.5675]], "relaxed_in": "r²SCAN", "starting_structure": "a calculated one from the Open Quantum Materials Database"}, "ground_state": {"method": "r²SCAN", "program": "dft", "energy_above_hull_meV_per_atom": 65, "magnetic_order": "none"}, "notes_on_the_results": {"notes": ["The anisotropic transition temperature is from equations that let the gap vary over the Fermi surface, and follow the density of states away from the Fermi level. At a quarter of that temperature, the middle 90% of the states at the Fermi level have gaps of 0.58 to 0.87 meV, a spread of 38% of their mean.", "With an eighth of the points on the mesh for the Fermi surface, λ comes out within 1%, and the transition within 0.1 K. The density of states on the mesh for the Fermi surface is 4% above the converged one, so λ is probably about as much too high. The figure that is given for the states at the Fermi level is the converged one, and not the mesh's. The phonons' own mesh wasn't refined. At q = (0, 0, 0.5) and q = (0.5, 0, 0.5) in the reciprocal axes of the cell that is given, where a distortion would double the primitive cell, the phonons are merely interpolated, so an instability there could be missed."]}, "run_times": {"this_property": ["r²SCAN single point, 2 runs (12 atoms): 10 s (98 k-points) and 24 s (675 k-points) on 4 vCPUs (Intel Xeon).", "r²SCAN relaxation (12 atoms, 288 k-points, 5 steps): 14 s on 4 vCPUs (Intel Xeon 6975P-C).", "r²SCAN DFPT electron–phonon coupling with its ground state, Boltzmann resistivity and Eliashberg equations (12 atoms, 432 k-points, 16-point q-mesh, 8,192-point fine k- and q-mesh): 41 min on 60 vCPUs (Intel Xeon).", "Together these used 41 vCPU-hours."]}}